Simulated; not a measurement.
{"formula": "BP", "space_group": "F-43m", "property": "a dopant's or impurity's charge states, levels and formation energy", "of": {"defect": "Sb on P's site"}, "series": ["Guests on P's site in BP (F-43m)", "Sb on P's site in different crystals"], "results": {"r²SCAN": {"method": {"name": "r²SCAN supercell at one k-point, searched from several starting structures in PBEsol, corrected for its size, and set against HSE06's band edges, with the energies of the states that are stable or nearly so from a larger supercell of 128 atoms at four k-points", "program": "VASP 6.6.1 for the supercells and the alignment of the band edges, and our DFT code for the host's permittivities, gap in HSE06 and competing phases, with our own scripts for the search, the relaxations and the size correction", "known_error": "As it's run here, against 16 measured levels of s and p elements on a site (12 in Si or Ge), this method was 0.09 eV off on average, or 7% of the gap (34% at worst), where guessing mid-gap is 31% off. That passed our mark. It gave no value for 2 more. The tests of the method as it's run here weren't blind: the calculation, and our rules for which values count, were refined after results on those cases had been seen, though nothing was fitted to them. Formation energies were checked only for 8 interstitial 3d metals in Si, and were 0.43 eV (16%) from measured ones on average, and mostly too low.", "formation_energies": "They are VASP's, all lowered by 0.05 eV, which is our DFT code's difference from it on single points at a charge of 0, each with its own elements. That is because VASP's PAW files here are lighter."}, "values": {"host_band_gap_in_HSE06_eV": 1.96, "stable_charges": [0], "transition_levels": [], "formation_energy_with_fermi_level_at_valence_band_top_eV": {"0": 1.99}, "formation_energy_with_fermi_level_in_mid_gap_eV": 1.99, "growth_for_these_energies": {"favours_the_defect": "most", "chemical_potentials_from_elements_at_0_K_eV": {"Sb": 0.0, "P": -0.7}, "in_equilibrium_with": ["elemental Sb", "solid B₆P from the Materials Project"]}}, "bader_charges": {"method": "Bader's partition of r²SCAN's density in our DFT code, on VASP's structures and spins, in units of e. They are usually much smaller than formal charges.", "by_the_cell's_charge": {"0": {"guest": 0.55, "atom_that_it_replaces": -0.68, "nearest_neighbours": [{"element": "B", "count": 4, "mean_charge": 0.47, "in_the_perfect_crystal": 0.68}]}}}, "second_code": {"method": "Our DFT code repeated the stable states in r²SCAN as single points on VASP's structures and spins, with its own PAW files and its own energies of the elements. It then searched each for a lower electronic state, with the spin free and the atoms held. The structures, the band edges, any change in a larger supercell and any hydrogen-like estimate are taken from the first calculation, so those aren't checked.", "formation_energy_from_the_elements_in_mid_gap": {"VASP_eV": 2.73, "dft_eV": 2.69, "difference_as_percent": -1.7}, "search_by_charge": {"0": "It found no state more than 0.05 eV lower."}}}, "HSE06": {"method": {"name": "HSE06 supercell at one k-point, with the atoms relaxed from where r²SCAN left them after a search in PBEsol, and corrected for its size, with r²SCAN's changes of energy in a larger supercell of 128 atoms at four k-points", "program": "Our DFT code, after the semilocal runs in VASP 6.6.1, with our own scripts for the search, the relaxations and the size correction", "known_error": "As it's run here, against 18 measured levels of s and p elements on a site (13 in Si or Ge), this method was 0.08 eV off on average, or 9% of the gap (36% at worst), and mostly too high, where guessing mid-gap is 32% off. That passed our mark. The tests of the method as it's run here weren't blind: the calculation, and our rules for which values count, were refined after results on those cases had been seen, though nothing was fitted to them."}, "values": {"host_band_gap_eV": 1.96, "stable_charges": [0], "transition_levels": []}}, "DD-RSH-CAM": {"method": {"name": "DD-RSH-CAM supercell at one k-point, with the atoms relaxed from where r²SCAN left them after a search in PBEsol, and corrected for its size, with r²SCAN's changes of energy in a larger supercell of 128 atoms at four k-points", "program": "Our DFT code, after the semilocal runs in VASP 6.6.1, with our own scripts for the search, the relaxations and the size correction", "known_error": "As it's run here, against 16 measured levels of s and p elements on a site (13 in Si or Ge), this method was 0.10 eV off on average, or 10% of the gap (42% at worst), and mostly too high, where guessing mid-gap is 31% off. That passed our mark. It gave no value for 2 more. The tests of the method as it's run here weren't blind: the calculation, and our rules for which values count, were refined after results on those cases had been seen, though nothing was fitted to them."}, "values": {"host_band_gap_eV": 1.95, "stable_charges": [0], "transition_levels": []}}}, "agreement": "The functionals r²SCAN, HSE06 and DD-RSH-CAM agree that this defect stays neutral, with no donor or acceptor level. These results aren't independent: the hybrids start from r²SCAN's structures and spins, or from each other's, and try no other charge, and r²SCAN takes HSE06's band edges.", "formation_energy_from_the_elements_in_mid_gap": {"about": "The guest comes from its element at 0 K, and any atom that it replaces returns to its own, so no compound limits their chemical potentials. The Fermi level is in the middle of HSE06's gap, and each method has its own lowest charge there. The elements have r²SCAN's structures and magnetic orders in each method, but for weak moments and moves worth under 0.05 eV, and any change that r²SCAN found in a larger supercell is added in each. Unless it's noted otherwise, the r²SCAN and rev-vdW-DF2 values are VASP's, shifted by our DFT code's difference from it on single points in r²SCAN. The HSE06 value comes from the same code and supercells as its levels, with no dispersion forces. The rev-vdW-DF2 value comes from single points in VASP on r²SCAN's structures and spins, at each charge within 0.5 eV of the lowest in r²SCAN. HSE06's and rev-vdW-DF2's formation energies haven't been checked against measurements.", "r²SCAN": {"program": "VASP, shifted towards our DFT code", "charge": 0, "energy_eV": 2.69}, "HSE06": {"program": "our DFT code", "charge": 0, "energy_eV": 2.57, "by_charge_with_fermi_level_at_valence_band_top_eV": {"0": 2.57}}, "rev-vdW-DF2": {"program": "VASP, shifted towards our DFT code", "charge": 0, "energy_eV": 2.71}, "agreement": {"on_the_sign": "they agree", "spread_eV": 0.14, "spread_as_percent_of_the_mean_size": 5}}, "explaining_quantities": {"about": "These are for the first supercell, and the charges that came out stable, except those whose energy is only an estimate. Each functional relaxes from the last one's structure, and stops once it's predicted to gain under 8 meV more (16 in r²SCAN, after its first step), so distances may be a few hundredths of an Å off its own minimum, or still the last one's. One k-point can split bonds that should be equal, by as much as 6% for a soft centre in a narrow gap, and so a splitting of that size doesn't show a real distortion. A guest's move off its site may be false too. Orbitals are Kohn–Sham ones at the supercell's one k-point, which misses the band edges, and count from that functional's own valence-band top with no correction for the cell's charge, so they aren't transition levels. The nearest atoms needn't all be bonded.", "host_band_edges_on_r²SCAN's_structure_with_the_mean_potentials_aligned": {"r²SCAN": {"valence_band_top_eV": 0.0, "conduction_band_bottom_eV": 1.44}, "HSE06": {"valence_band_top_eV": -0.38, "conduction_band_bottom_eV": 1.58}}, "host_static_permittivity_in_r²SCAN_principal_values": [8.8, 8.8, 8.8], "r²SCAN": {"moments_and_shares": "within VASP's atomic spheres", "nearest_atoms_of_the_replaced_atom_Å": {"B": [1.96, 1.96, 1.97, 1.97]}, "by_charge": {"0": {"no_atom_moved_in_this_functional": true, "nearest_atoms_Å": {"B": [2.15, 2.15, 2.16, 2.16]}, "guest_off_its_site_Å": 0.01, "largest_move_of_a_host_atom_Å": 0.2, "the_cell's_moment_μB": 0, "highest_filled_orbital": {"eV": -0.2, "percent_on_the_guest": 6}, "lowest_empty_orbital": {"eV": 1.98, "percent_on_the_guest": 2}}}}, "HSE06": {"moments_and_shares": "Hirshfeld's and Voronoi's, in our DFT code", "nearest_atoms_of_the_replaced_atom_Å": {"B": [1.96, 1.96, 1.97, 1.97]}, "by_charge": {"0": {"nearest_atoms_Å": {"B": [2.13, 2.13, 2.14, 2.14]}, "guest_off_its_site_Å": 0.01, "largest_move_of_a_host_atom_Å": 0.18, "the_cell's_moment_μB": 0, "highest_filled_orbital": {"eV": -0.3, "percent_on_the_guest": 4}, "lowest_empty_orbital": {"eV": 2.52, "percent_on_the_guest": 1}}}}, "DD-RSH-CAM": {"moments_and_shares": "Hirshfeld's and Voronoi's, in our DFT code", "nearest_atoms_of_the_replaced_atom_Å": {"B": [1.96, 1.96, 1.97, 1.97]}, "by_charge": {"0": {"nearest_atoms_Å": {"B": [2.14, 2.13, 2.15, 2.15]}, "guest_off_its_site_Å": 0.01, "largest_move_of_a_host_atom_Å": 0.19, "the_cell's_moment_μB": 0, "highest_filled_orbital": {"eV": -0.29, "percent_on_the_guest": 4}, "lowest_empty_orbital": {"eV": 2.5, "percent_on_the_guest": 1}}}}}, "structure": {"host": {"relaxed_in": "r²SCAN", "relaxed_by": "our DFT code", "cell": {"a": 4.536}, "sites": [["B", "4a", 0, 0, 0], ["P", "4c", 0.25, 0.25, 0.25]], "starting_structure": "a measured one from the Crystallography Open Database"}, "defect_in_r²SCAN": {"supercell_vectors_Å": [[-6.804, 0.0, 6.804], [0.0, 6.804, 6.804], [-6.804, 6.804, 0.0]], "the_16_nearest_atoms_from_the_guest_by_charge_Å": {"0": [["B", -1.23, -1.24, -1.25], ["B", 1.23, 1.24, -1.24], ["B", -1.25, 1.25, 1.24], ["B", 1.25, -1.25, 1.24], ["P", 0.01, -2.29, 2.28], ["P", -2.29, 0.01, 2.28], ["P", 2.29, -0.01, 2.28], ["P", -0.01, 2.29, 2.28], ["P", -2.29, 2.29, 0.0], ["P", 2.29, -2.29, 0.0], ["P", -2.29, -2.29, -0.02], ["P", 2.29, 2.29, -0.02], ["P", -2.28, 0.0, -2.3], ["P", 2.29, 0.01, -2.3], ["P", 0.0, -2.29, -2.3], ["P", 0.0, 2.29, -2.3]]}}}, "notes": {"on all the methods": ["Charges from +2 to −2 were calculated, in a supercell of 54 atoms whose images lie 9.6 Å apart. There, at one mean-value k-point, away from Γ, VASP relaxed 19 defect structures with PBEsol, and then, with r²SCAN, the best at each charge that the defect held. A relaxation stops, often at its first step in the second functional, once it is predicted to gain under 4 meV more in the first or 8 meV in the second (16 after its first step), and that gain is counted. One that runs out of steps may have up to 50 meV left. The size correction (after Kumagai and Oba) uses a static permittivity of 8.8. Of the structures in PBEsol, 4 began from random distortions, at a charge of 0. Where PBEsol left other forms near the best there, the lowest few were relaxed in r²SCAN too. That stage found no clearly lower state that is counted.", "An electron that might trap itself beside it wasn't sought.", "Only the nearest neighbours are listed, so longer bonds may be left out.", "Every value leaves out spin–orbit coupling, which in r²SCAN hardly changes the host's gap.", "The host was relaxed with its symmetry kept. On a coarser k-mesh that both codes took, VASP's gap with the supercell's PAW files differs from our DFT code's in HSE06 by −0.009 eV (−0.5%), and in DD-RSH-CAM by +0.012 eV (+0.6%).", "DD-RSH-CAM's share of exact exchange comes from the electronic permittivity in r²SCAN, and wasn't made self-consistent. Fitted to the screening in the random-phase approximation on r²SCAN's bands, its inverse range is 1.42 Å⁻¹.", "The search can still miss a lower structure. In 91 settled defects of a random sample, twelve further random starting structures at each charge that they held lowered the least energy at some Fermi level by over 0.1 eV in 11, in r²SCAN's first supercell. The median of those falls was 0.4 eV (17% of the gap), and the largest 1.9 eV. Counting unstable charges too, 27 of 424 states fell by over 0.1 eV. This record's values include no such further random structures.", "To scale any error here, 0.1 eV is 5.1% of this crystal's gap in HSE06. The tests and other runs of ours that the methods' notes cite mostly used earlier builds of the programs."], "on r²SCAN": ["Aligned by the mean electrostatic potential, HSE06's valence-band top lies 0.38 eV below r²SCAN's, and its conduction-band bottom 0.14 eV above r²SCAN's, whose gap is 1.44 eV with the supercell's settings. Unless it is said below, a deep level stays put while those edges move, so its depth changes by that edge's shift.", "With r²SCAN, VASP also relaxed the states that are stable or nearly so in a larger supercell, of 128 atoms whose images lie 12.8 Å apart, and corrected them likewise. That changed their energies by −0.12 eV at 0. In that cell they and the perfect crystal were last relaxed with four k-points in place of one, which by itself changed their energies by up to 0.01 eV. The results include those changes, while the structures are the first cell's. Any other charge takes the change of the nearest one that was repeated. Counting from the valence-band top, the first cell alone gave no level in the gap. A still larger cell might move the formation energy by up to as much again, either way.", "The defect is neutral at every Fermi level, with no level in the gap.", "At a charge of 0, it has 4 B at 2.15 Å, where P had 4 B at 1.96 Å.", "The chemical potentials rest on energies at 0 K in r²SCAN, by our DFT code, of the elements, the host and any competing phases, each relaxed within its symmetry and searched for lower magnetic states in small cells. Those phases were picked from lists of known and predicted crystals by earlier calculations and learned potentials' estimates, so one may have been missed. Unmeasured cells that seem to be only the host with a little of the guest weren't counted."], "on HSE06": ["Our DFT code then relaxed the perfect cell and one of the defect's structures in HSE06, on the same lattice. The perfect cell's atoms hardly moved. The valence-band top is the perfect cell's highest level, moved by HSE06's step from its k-point to the true top, and the gap of 2.0 eV is HSE06's by our DFT code.", "At each structure's end our DFT code searched for a lower electronic state, with the net spin free. The atoms were held in that search, so it can miss a state that is lower only once they have moved. For the states that count it found none more than 0.03 eV lower.", "With r²SCAN, VASP also relaxed the states that are stable or nearly so in a larger supercell, of 128 atoms whose images lie 12.8 Å apart, and corrected them likewise. That changed their energies by −0.12 eV at 0. In that cell they and the perfect crystal were last relaxed with four k-points in place of one, which by itself changed their energies by up to 0.01 eV. HSE06 wasn't run in that cell, and its energies at those charges are given the same changes. Any other charge takes the change of the nearest one that was repeated.", "The defect is neutral at every Fermi level, with no level found in the gap. No positive state was found to be stable in the gap. No negative state was found to be stable in the gap.", "Counting from the valence-band top, the study from r²SCAN's energies, in the same gap, has no level in the gap.", "At a charge of 0, it has 4 B at 2.14 Å, where P had 4 B at 1.96 Å.", "The defect's own relaxation in HSE06 gained 0.01 eV at 0."], "on DD-RSH-CAM": ["Our DFT code then relaxed the perfect cell and one of the defect's structures in DD-RSH-CAM, on the same lattice. The perfect cell's atoms hardly moved. The valence-band top is the perfect cell's highest level, moved by DD-RSH-CAM's step from its k-point to the true top, and the gap of 2.0 eV is DD-RSH-CAM's by our DFT code. DD-RSH-CAM's share of exact exchange falls from 100% at short range to 11% at long range, which is the inverse of the crystal's electronic permittivity, and is half way between at 0.3 Å.", "At each structure's end our DFT code searched for a lower electronic state, with the net spin free. The atoms were held in that search, so it can miss a state that is lower only once they have moved. For the states that count it found none more than 0.03 eV lower.", "With r²SCAN, VASP also relaxed the states that are stable or nearly so in a larger supercell, of 128 atoms whose images lie 12.8 Å apart, and corrected them likewise. That changed their energies by −0.12 eV at 0. In that cell they and the perfect crystal were last relaxed with four k-points in place of one, which by itself changed their energies by up to 0.01 eV. DD-RSH-CAM wasn't run in that cell, and its energies at those charges are given the same changes. Any other charge takes the change of the nearest one that was repeated.", "The defect is neutral at every Fermi level, with no level found in the gap. No positive state was found to be stable in the gap. No negative state was found to be stable in the gap.", "Counting from the valence-band top, the study from r²SCAN's energies, in HSE06's gap of 2.0 eV, has no level in the gap.", "At a charge of 0, it has 4 B at 2.14 Å, where P had 4 B at 1.96 Å.", "The defect's own relaxation in DD-RSH-CAM gained 0.00 eV at 0."]}, "run_times": ["HSE06 single point, with a search for lower states, in our DFT code (54 atoms): 39 s on 8 vCPUs (AMD EPYC).", "HSE06 relaxation, with a search for lower states, in our DFT code, 2 runs (54 atoms): 28 to 48 s each on 8 vCPUs (AMD EPYC).", "HSE06 band edges of the host in our DFT code (2 atoms): 4 s on 16 vCPUs (AMD EPYC).", "DD-RSH-CAM single point, with a search for lower states, in our DFT code (54 atoms): 41 s on 8 vCPUs (AMD EPYC).", "DD-RSH-CAM relaxation, with a search for lower states, in our DFT code, 2 runs (54 atoms): 19 to 69 s each on 8 vCPUs (AMD EPYC).", "DD-RSH-CAM band edges of the host in our DFT code (2 atoms): 5 s on 16 vCPUs (AMD EPYC).", "HSE06 single point of a reference in our DFT code, 2 runs (2 to 4 atoms): 9 to 18 s each on 8 vCPUs (AMD EPYC).", "r²SCAN single point, with a search for lower states, in our DFT code, 2 runs (54 atoms): 16 s each on 8 vCPUs (AMD EPYC).", "r²SCAN single point of a reference in our DFT code, 2 runs (2 to 4 atoms): 2 to 11 s each on 8 vCPUs (AMD EPYC, Intel Xeon)."]}